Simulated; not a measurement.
{"formula": "Y3Cu4Si2", "space_group": "P-62m", "property": "optical response and colour of a metal", "method": {"name": "r²SCAN", "program": "dft", "known_error": "In our tests on 21 metals, its reflectance near 633 nm missed the measured one by 4 percentage points in the median, but by 19 to 28 in copper, TiN and AuAl₂, and in an earlier test by 38 in VN."}, "notes": ["The spectrum is that of independent particles, without local fields or spin–orbit coupling. The free electrons' damping isn't calculated, but taken as 0.1 eV. The transitions between bands are smeared by 0.1 eV, and their lifetimes, which would smooth peaks and dips, are left out.", "A reflectance is a flat surface's at normal incidence, and the colour is that of its mirror reflection in daylight. They and ε are means over polarisations. The film is free-standing and has that mean ε, and the sunlight is AM1.5G. The sphere is far smaller than the wavelength, and a value for a range is a mean over photon energy. The dip is the lowest clear local minimum from 390 to 750 nm, and its place is only rough.", "r²SCAN puts the filled d bands of Cu too high, so any transitions from them begin too low, in a true metal by some tenths of an eV.", "The lowest plasmon is taken as the first energy at which ε₁ rises through zero with an ε₂ under 2, or under 5 if that zero is sharp. The strongest peak of energy loss can lie far higher. Over 8 eV ε₁ often grazes zero, so the plasmon can be many eV wide, and another zero could have counted. Its energy hasn't been tested against measurement."], "structure": {"cell": {"a": 6.734, "c": 4.103}, "sites": [["Y", "3f", 0.408, 0, 0], ["Cu", "1a", 0, 0, 0], ["Cu", "3g", 0.7598, 0, 0.5], ["Si", "2d", "1/3", "2/3", 0.5]], "relaxed_in": "r²SCAN", "starting_structure": "a calculated one from the Alexandria database"}, "values": {"unscreened_plasma_energy_of_free_electrons_eV": 3.77, "least_unscreened_plasma_energy_over_polarisations_eV": 3.37, "polarisation_of_plasmon_and_onset": "along c", "lowest_plasmon_eV": 14.41, "interband_onset_eV": null, "reflectance_percent": {"450 nm": 49, "550 nm": 46, "633 nm": 45, "650 nm": 46}, "permittivity_at_633_nm": {"ε1": 4.4, "ε2": 15}, "dip_in_reflectance": {"wavelength_nm": 580, "reflectance_percent": 44}, "interband_ε2": {"0.5 eV": 22, "0.75 eV": 16, "1 eV": 21, "1.25 eV": 17, "1.5 eV": 18, "2 eV": 14, "3 eV": 13, "5 eV": 7.2}, "colour_CIELAB": {"L*": 74, "a*": -1, "b*": -3, "C*": 4}, "sunlight_absorbed_by_an_opaque_piece_percent": 49, "daylight_through_a_10_nm_film_percent": 27, "width_of_hyperbolic_range_eV": 0.0, "absorption_of_a_small_sphere_in_water_um2_per_um3": {"400 to 700 nm": 15, "700 to 1350 nm": 6.6}, "mean_interband_ε2_from_800_to_2500_nm": 18}, "ground_state": {"method": "r²SCAN", "program": "dft", "energy_above_hull_meV_per_atom": 81, "magnetic_order": "none"}, "notes_on_the_results": {"notes": ["The free electrons' plasma energy is 3.77 eV (3.4 across c and 4.5 along c). The plasmon is given for light polarised along c, where the crystal conducts best. That polarisation's ε₁ first rises through zero at 0.85 eV, but with an ε₂ of 22 that is too damped to count as a plasmon. The lowest zero that is sharp, or has little loss, is the plasmon at 14.41 eV.", "Up to 8 eV, the mean ε₂ of the transitions between bands has local peaks of 19 at 2.4 eV and 11 at 4.4 eV. For light polarised along c, the ε₂ of the transitions between bands is already over 1 at 0.3 eV, the lowest energy that is looked at, so no onset is given. A clear window, in which it stays under 1 just above the plasmon, is looked for only where the plasmon lies under 5 eV.", "Between 0.5 and 5 eV, a small sphere of it in water absorbs with its most prominent peak at 3.40 eV, where its cross-section for each volume is 40 μm² per μm³ and ε is −0.34 + 7.4i for the polarisation that absorbs most. By 5 eV that cross-section has risen further, to 74. The sphere's plasmon needs ε₁ near −3.5 and a small ε₂.", "From 0.93 eV to 1.94 eV, ε₁ is negative for one polarisation and positive for another, and that is the widest of several such stretches. But to count as hyperbolic it has to be larger in size than ε₂ in both, and no such range is 0.05 eV wide. Within that stretch it comes nearest at 1.27 eV, where ε is 9.1 + 18i across c and −8.3 + 17i along c.", "The remaining notes are on the crystal's structure and ground state.", "Another structure of this formula, one from Alexandria in space group C2/m, lies 55 meV per atom below the crystal."]}, "run_times": {"this_property": ["r²SCAN single point with independent-particle optics (9 atoms, 539 k-points, 123 bands, k·p interpolation between the k-points): 1.9 min on 4 vCPUs (Intel Xeon)."]}}